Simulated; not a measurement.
{"formula": "NdScSi", "space_group": "I4/mmm", "property": "optical response and colour of a metal", "method": {"name": "r²SCAN", "program": "our DFT code", "known_error": "In our tests on 21 metals, its reflectance near 633 nm missed the measured one by 4 percentage points in the median, but by 19 to 28 in copper, TiN and AuAl₂, and in an earlier test by 38 in VN."}, "notes": ["The spectrum is that of independent particles, without local fields or spin–orbit coupling. The free electrons' damping isn't calculated, but taken as 0.1 eV. The transitions between bands are smeared by 0.1 eV, and their lifetimes, which would smooth peaks and dips, are left out.", "A reflectance is a flat surface's at normal incidence, and the colour is that of its mirror reflection in daylight. They and ε are means over polarisations. The film is free-standing and has that mean ε, and the sunlight is AM1.5G. The sphere is far smaller than the wavelength, and a value for a range is a mean over photon energy.", "These are the figures of the magnetic order that is given, and can change much with that order. The plasma energy and colour can be far off if the moments are false. The 4f electrons of Nd are held in the core, so every transition from or to them is missing.", "The lowest plasmon is taken as the first energy at which ε₁ rises through zero with an ε₂ under 2, or under 5 if that zero is sharp. The strongest peak of energy loss can lie far higher. Over 8 eV ε₁ often grazes zero, so the plasmon can be many eV wide, and another zero could have counted. Its energy hasn't been tested against measurement.", "The remaining notes are on the crystal's structure and ground state.", "Nd is calculated as trivalent, with its 4f electrons held in the core, so their moment and levels are left out. Its PAW file is pslibrary's, regenerated with an added f projector that was set by agreement with VASP.", "r²SCAN can give a metal moments that are too large, or that the real one lacks, and can choose the wrong order."], "values": {"unscreened_plasma_energy_of_free_electrons_eV": 2.23, "least_unscreened_plasma_energy_over_polarisations_eV": 1.58, "polarisation_of_plasmon_and_onset": "across c", "lowest_plasmon_eV": 13.87, "interband_onset_eV": null, "reflectance_percent": {"450 nm": 47, "550 nm": 47, "633 nm": 51, "650 nm": 51}, "permittivity_at_633_nm": {"ε1": 2.5, "ε2": 19}, "interband_ε2": {"0.5 eV": 18, "0.75 eV": 18, "1 eV": 19, "1.25 eV": 16, "1.5 eV": 21, "2 eV": 17, "3 eV": 11, "5 eV": 9.0}, "colour_CIELAB": {"L*": 74, "a*": 2, "b*": 1, "C*": 3}, "sunlight_absorbed_by_an_opaque_piece_percent": 52, "daylight_through_a_10_nm_film_percent": 29, "width_of_hyperbolic_range_eV": 0.0, "absorption_of_a_small_sphere_in_water_um2_per_um3": {"400 to 700 nm": 17, "700 to 1350 nm": 4.5}, "mean_interband_ε2_from_800_to_2500_nm": 18}, "structure": {"cell": {"a": 4.295, "c": 15.926}, "sites": [["Nd", "4e", 0, 0, 0.1775], ["Sc", "4c", 0, 0.5, 0], ["Si", "4e", 0, 0, 0.379]], "relaxed_in": "r²SCAN", "starting_structure": "a calculated one from the Materials Project"}, "ground_state": {"method": "r²SCAN", "program": "our DFT code", "energy_above_hull_meV_per_atom": 0, "magnetic_order_without_4f_moments": "ferromagnetic"}, "notes_on_the_results": {"notes": ["The free electrons' plasma energy is 2.23 eV (2.5 across c and 1.6 along c). The plasmon is given for light polarised across c, where the crystal conducts best. That polarisation's ε₁ first rises through zero at 0.50 eV, but with an ε₂ of 20 that is too damped to count as a plasmon. The lowest zero that is sharp, or has little loss, is the plasmon at 13.87 eV.", "Up to 8 eV, the mean ε₂ of the transitions between bands has local peaks of 22 at 1.6 eV and 8.4 at 6.4 eV. For light polarised across c, the ε₂ of the transitions between bands is already over 1 at 0.3 eV, the lowest energy that is looked at, so no onset is given. A clear window, in which it stays under 1 just above the plasmon, is looked for only where the plasmon lies under 5 eV.", "At 633 nm, by axis, ε is 5.4 + 17i across c and −3.4 + 21i along c. Depending on the polarisation, it reflects 47% across c and 58% along c, a contrast of 11 points.", "The absorption of a small sphere of it in water has no strong, clear peak between 0.5 and 5 eV, but rises to 50 μm² per μm³ by 5 eV. The sphere's plasmon needs ε₁ near −3.5 and a small ε₂.", "From 1.73 eV to 3.01 eV, ε₁ is negative for one polarisation and positive for another, and that is the widest of several such stretches. But to count as hyperbolic it has to be larger in size than ε₂ in both, and no such range is 0.05 eV wide. Within that stretch it comes nearest at 2.08 eV, where ε is 5.4 + 15i across c and −3.8 + 17i along c."]}, "run_times": {"this_property": ["Our DFT code, r²SCAN single point with independent-particle optics (6 atoms, 576 k-points, 62 empty bands, spin-polarised): 7.9 min on 4 vCPUs (AMD EPYC)."]}}